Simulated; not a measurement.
{"formula": "Ba2Au2P", "space_group": "C2/m", "property": "plasma frequency and Fermi velocity", "method": {"name": "r²SCAN+rVV10", "program": "The DFT code and BoltzTraP2 26.3.1", "known_error": "In our tests on 28 metals, its plasma frequencies missed the measured ones by 13% in the median and were mostly too high, most of all in the magnets Fe and FeSn, at 1.7 and 2.6 times the measured."}, "notes": ["BoltzTraP2 interpolated the bands from 614 irreducible k-points. The sums over the Fermi surface are at 300 K, without spin–orbit coupling. The plasma frequency is Drude's, unscreened. All electrons are taken to have one mean free path λ, which isn't calculated. Correlations that make electrons heavier are left out."], "structure": {"cell": {"a": 11.936, "b": 4.374, "c": 12.591, "beta": 117.74}, "sites": [["Ba", "4i", 0.066, 0, 0.3645], ["Ba", "4i", 0.1983, 0, 0.1179], ["Au", "4i", 0.3727, 0, 0.41], ["Au", "4i", 0.4757, 0, 0.1073], ["P", "4i", 0.2338, 0, 0.6689]], "relaxed_in": "r²SCAN+rVV10", "starting_structure": "a calculated one from the Alexandria database"}, "values": {"plasma_frequency_eV": 2.0, "rms_fermi_velocity_1e5_m_per_s": 2.98, "resistivity_times_mean_free_path_1e-16_ohm_m2": 41.7, "lowest_plasma_frequency_eV": 1.19, "highest_plasma_frequency_eV": 2.52, "resistivity_times_mean_free_path_along_best_axis_1e-16_ohm_m2": 28.1, "resistivity_times_mean_free_path_along_worst_axis_1e-16_ohm_m2": 104}, "ground_state": {"method": "r²SCAN+rVV10", "program": "dft", "energy_above_hull_meV_per_atom": 87, "magnetic_order": "none"}, "notes_on_the_results": {"notes": ["The plasma frequency is 2.52 eV along b, 2.05 at 12° from the normal to the bc plane and 1.19 at 12° from c, with a root mean square of 2.00. On their own k-mesh, these sums have 0.50 states per eV and atom at the Fermi level.", "The resistivity times λ is 28.1 × 10⁻¹⁶ Ω m² along b, 37.5 at 20° from the normal to the bc plane and 104 at 20° from c, with a harmonic mean of 41.7."]}, "run_times": {"this_property": ["r²SCAN+rVV10 single point with band energies, 5 runs (10 atoms, 180 k-points): from 12 s (bands at 82 k-points) to 27 s (bands at 320 k-points) on 16 vCPUs (AMD EPYC), summing to 1.8 min.", "BoltzTraP2, band interpolation and Boltzmann transport, 3 runs (10 atoms, 4 bands): from 2 s (82 irreducible k-points) to 4 s (614 irreducible k-points) on 4 vCPUs (AMD EPYC), summing to 8 s.", "Together these used 30 vCPU-minutes."]}}